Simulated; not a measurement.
{"formula": "Cu5Sc5O13", "space_group": "P1", "property": "surface energy and band edges", "of": {"face": "(1 0 0)", "terminations": ["Cu, with O at 0.08 Å beneath it as cut", "O, with Sc at 0.36 Å beneath it as cut"]}, "method": {"name": "r²SCAN on a slab, with HSE06 for the band edges that are marked so", "program": "dft", "known_error": "Magnets with a gap are untested, and on ten faces of other crystals ionisation energies were on average 0.8 eV too low in r²SCAN and 0.4 eV off in HSE06, and up to 1.7 and 1.1 too low."}, "notes": ["Those differ slightly, which adds to the error of any difference between the runs, and can by itself fail a check.", "The slab was started in the crystal's magnetic order, and no other was tried at the face.", "The band edges given are the crystal's own.", "The surface stress is rough: in our test on one face of a metal, it went from 0.8 to 1.9 N/m with the mesh and the thickness.", "The moments are sizes, for each element's outermost atoms, however deep those lie. Each is within a sphere whose radius is about 0.4 of its atom's shortest bond, so a change in that bond at the face changes the value by that alone.", "The cut breaks 12.2 Sc–O (2.11 to 2.24 Å) and 6.1 Cu–O (1.91 to 1.95 Å) bonds per nm², for the two new faces together.", "The slab's two sides differ, so its energy and stress are their means, and any pair of numbers is in the order of the terminations.", "The slab's atoms weren't shaken in DFT, so any distortion that orders the orbitals at the face may have been missed. In our tests with a U on six faces whose ions have a choice of orbitals, shaking lowered two surface energies, by 12 and 23%.", "The slab is bare and stoichiometric. A learned potential (PET-OMat) chose its cut and starting positions, from which r²SCAN relaxed it, with its middle held. A reconstruction may have been missed.", "The remaining notes are on the crystal's structure and ground state.", "r²SCAN can choose the wrong magnetic order, or give one to a crystal that really has none."], "caution": "Some of these results are doubtful; see the notes after them.", "values": {"mean_surface_energy_J_per_m2": 1.28, "ionisation_energy_eV": [5.12, 6.37], "electron_affinity_eV": [4.88, 6.13], "ionisation_energy_hse06_eV": [5.68, 6.79], "electron_affinity_hse06_eV": [4.87, 5.98], "work_function_eV": [5.13, 6.38], "mean_tensile_surface_stress_averaged_over_directions_N_per_m": 0.1, "outer_atoms_move_out_from_slab_middle_A": [{"Cu": -0.48}, {"O": 0.0}], "moment_within_spheres_of_topmost_atoms_μB": [{"Cu": 0.04}, {"Cu": 0.01}], "their_moment_within_spheres_in_the_crystal_μB": [{"Cu": 0.55}, {"Cu": 0.21}]}, "structure": {"cell": {"a": 5.748, "b": 5.948, "c": 8.702, "alpha": 71.32, "beta": 70.71, "gamma": 81.2}, "sites": [["Cu", "1a", 0, 0, 0], ["Cu", "1a", 0.16, 1.0007, 0.6283], ["Cu", "1a", 0.3537, 0.0085, 0.2411], ["Cu", "1a", 0.5577, 1, 0.8449], ["Cu", "1a", 0.7501, 0.0157, 0.4428], ["Sc", "1a", 0.0619, 0.5141, 0.3305], ["Sc", "1a", 0.2613, 0.4582, 0.9442], ["Sc", "1a", 0.4607, 0.5545, 0.524], ["Sc", "1a", 0.6643, 0.5118, 0.1282], ["Sc", "1a", 0.8616, 0.4602, 0.7379], ["O", "1a", 0.1625, 0.67, 0.7115], ["O", "1a", 0.1643, 0.3328, 0.5536], ["O", "1a", 0.2903, 0.0557, 0.0381], ["O", "1a", 0.3415, 0.3321, 0.1846], ["O", "1a", 0.3866, 0.6872, 0.2847], ["O", "1a", 0.4232, 0.9568, 0.446], ["O", "1a", 0.5272, 0.3358, 0.7482], ["O", "1a", 0.5726, 0.6648, 0.8963], ["O", "1a", 0.7424, 0.3426, 0.3713], ["O", "1a", 0.813, 0.6899, 0.4996], ["O", "1a", 0.8956, 0.0486, 0.8035], ["O", "1a", 0.9147, 0.3235, 0.979], ["O", "1a", 0.9911, 0.6703, 0.0928]], "relaxed_in": "r²SCAN", "starting_structure": "a calculated one from the Materials Project", "slab": {"atoms": 69, "thickness_A": 16.3, "surface_cell": {"a": 5.95, "b": 8.7, "gamma": 71.3}}}, "ground_state": {"method": "r²SCAN", "program": "dft", "energy_above_hull_meV_per_atom": 59, "magnetic_order": "ferrimagnetic"}, "notes_on_the_results": {"notes": ["The slab has next to no gap. That may be because its faces have states of their own or charge passes between them, but also because its d or f electrons have filled other orbitals than in the crystal, so all its values are doubtful.", "HSE06 was run on a mesh that is coarse for a slab with no gap, so its band edges are less sure.", "The surface stress isn't converged with thickness: a thinner slab gives 0.5 N/m.", "Another cut of this face, which the learned potential puts about as low or lower, wasn't calculated to the end or failed a check.", "The remaining notes are on the crystal's structure and ground state.", "Without a U, the gap in r²SCAN of a compound with moments on an open d shell can be several times too narrow."]}, "run_times": {"this_property": ["The learned potential PET-OMat, first guess at the structure, which DFT may not use (23 atoms): 13 s on 4 vCPUs (AMD EPYC).", "The learned potential PET-OMat, screening and relaxations of candidate slabs, 4 runs: from 3.4 min (at most 200 atoms, 3 faces) to 14 min (at most 96 atoms, 15 faces) on 16 vCPUs (AMD EPYC), summing to 25 min.", "r²SCAN single point, 28 runs (spin-polarised): from 40 s (46 atoms, 12 k-points, cell with vacuum) to 14 min (69 atoms, 70 k-points, cell with vacuum) on 16 vCPUs (AMD EPYC), summing to 2.6 h.", "r²SCAN single point, 4 runs (138 atoms, 35 k-points, spin-polarised, cell with vacuum): 12 to 20 min each on 32 vCPUs (AMD EPYC), summing to 58 min.", "r²SCAN relaxation in a fixed cell, 15 runs (spin-polarised, cell with vacuum): from 88 s (46 atoms, 12 k-points, 6 steps) to 21 min (69 atoms, 35 k-points, 11 steps) on 16 vCPUs (AMD EPYC), summing to 75 min.", "r²SCAN relaxation in a fixed cell, 2 runs (138 atoms, 20 k-points, spin-polarised, cell with vacuum): 10 min (5 steps) and 19 min (7 steps) on 32 vCPUs (AMD EPYC).", "r²SCAN single point with band energies, 2 runs (138 atoms, 35 k-points, bands at 17 k-points, spin-polarised, cell with vacuum): 14 to 23 min each on 32 vCPUs (AMD EPYC).", "r²SCAN single point with band energies, 3 runs (spin-polarised): from 23 s (23 atoms, 40 k-points, bands at 1 k-point) to 10 min (69 atoms, 70 k-points, bands at 29 k-points, cell with vacuum) on 16 vCPUs (AMD EPYC), summing to 11 min.", "HSE06 single point with band energies, 2 runs (23 atoms, 40 k-points, spin-polarised): 2.9 min (bands at 5 k-points) and 2.9 min (bands at 7 k-points) on 16 vCPUs (AMD EPYC).", "PBEsol+U single point, 2 runs (23 atoms, 12 k-points, spin-polarised): 18 to 26 s each on 4 vCPUs (AMD EPYC).", "PBEsol+U search for the lowest filling of the orbitals (23 atoms, 12 k-points, spin-polarised, light settings): 67 s on 4 vCPUs (AMD EPYC).", "HSE06 single point with band energies (23 atoms, 40 k-points, bands at 5 k-points, spin-polarised): 15 min on 16 vCPUs (AMD EPYC).", "HSE06 single point, 2 runs (92 atoms, 6 k-points, spin-polarised, cell with vacuum): 13 to 21 min each on 32 vCPUs.", "HSE06 single point, 3 runs (46 atoms, 12 k-points, spin-polarised, cell with vacuum): 7.9 to 9.7 min each on 16 vCPUs (AMD EPYC), summing to 26 min.", "Together these used 169 vCPU-hours.", "These runs were for 6 cuts of its faces together."]}}